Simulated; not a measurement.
{"formula": "BiZnO2F", "space_group": "P4mm", "property": "electric field gradients and quadrupole couplings", "method": {"name": "r²SCAN", "program": "dft", "known_error": "In our tests on 74 crystals, 83 quadrupole couplings of various elements lay typically 10% from the measured ones, and within 25% four times in five, though small ones can be far off."}, "notes": ["The gradients are for atoms at rest. Vzz is the tensor's principal value of largest size. A coupling is the size of eQVzz/h, for the isotope's tabulated quadrupole moment Q (Stone, IAEA, INDC(NDS)-0833, 2021, and for Bi arXiv:2503.19488). The gradients are calculated with harder PAW data than usual, which can change the gradients at elements other than Bi by about a tenth.", "Spin–orbit coupling is left out, which can move the gradients at and beside Bi. In our tests it moved some heavy elements' by next to nothing, and Bi's in Bi₂Se₃ by over half.", "The remaining notes are on the crystal's structure and ground state.", "The gap of an oxide of Zn, Cd, In or tetravalent Sn in r²SCAN is often half the real one.", "With spin–orbit coupling a gap in r²SCAN is usually too narrow, so it needn't be nearer the real one than the gap without."], "values": {"sites": {"Bi": {"Vzz_1e21_V_per_m2": -32.9, "asymmetry": 0.0, "Vzz_axis": "along c", "isotope": "209Bi", "quadrupole_coupling_size_MHz": 336, "highest_NQR_line_MHz": 55.9}, "Zn": {"Vzz_1e21_V_per_m2": 3.01, "asymmetry": 0.0, "isotope": "67Zn", "quadrupole_coupling_size_MHz": 8.87, "highest_NQR_line_MHz": 2.66}, "O": {"Vzz_1e21_V_per_m2": 3.55, "asymmetry": 0.57, "isotope": "17O", "quadrupole_coupling_size_MHz": 2.2, "highest_NQR_line_MHz": 0.624}, "F": {"Vzz_1e21_V_per_m2": 4.71, "asymmetry": 0.0}}}, "structure": {"cell": {"a": 3.823, "c": 4.951}, "sites": [["Bi", "1a", 0, 0, 0], ["Zn", "1b", 0.5, 0.5, 0.3766], ["O", "2c", 0.5, 0, 0.2331], ["F", "1b", 0.5, 0.5, 0.7693]], "relaxed_in": "r²SCAN", "starting_structure": "a calculated one from the Open Quantum Materials Database"}, "ground_state": {"method": "r²SCAN", "program": "dft", "energy_above_hull_meV_per_atom": 27, "magnetic_order": "none"}, "notes_on_the_results": {"notes": ["By Löwdin's projections, Bi's p orbital along the axis of Vzz holds 0.67 electrons, and the two across it 0.51 each on average. These counts move charge from anions to cations, so they compare only between sites with like neighbours, and to about 0.03 electron. In our tests an imbalance of under 0.2 electron followed the gradient poorly."]}, "run_times": {"this_property": ["r²SCAN single point with electric field gradients (5 atoms, 490 k-points, 800 eV cutoff): 10 s on 4 vCPUs (AMD EPYC).", "r²SCAN single point (5 atoms, 490 k-points): 6 s on 4 vCPUs (AMD EPYC).", "Together these used 64 vCPU-seconds."]}}